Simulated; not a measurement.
{"material": "YAu on c-BN(110)", "family": "contacts to nitride semiconductors", "design": {"semiconductor": "c-BN", "face": "(110)", "contact": "YAu"}, "name": "YAu on c-BN(110)", "semiconductor": "c-BN", "semiconductor_face": "(110)", "contact": "YAu", "contact_structure": "relaxed from COD 1510318", "contact_space_group": "Pm-3m", "spin": "none, so any magnetic order is left out", "terminating_element": null, "segregated_element": null, "method": "Periodic cells of alternating semiconductor and contact, each with two interfaces and its own orientation of the contact, which takes the strain. The learned potential PET-MAD chose each cell's endings and arrangement. Our DFT code then relaxed all but the semiconductor's middle in r²SCAN (PAW, 480 eV). A barrier joins r²SCAN's Fermi level to the bulk's HSE06 band edges through the electrostatic potential in that middle, with spin–orbit coupling in the valence edge. It and the interface energy are means of the cell's two interfaces. The interface energy is against the bulk semiconductor and the strained contact, whose strain energy is the learned potential's, at the chemical potentials given, which are in the middle of any range that is left free, and against the pure element for any added atoms. That with no reservoir has each cell at the potentials that favour it least, of those that the two crystals allow. A relaxation has settled once its forces are under 0.12 eV/Å and the next step promises under 0.03 eV, or once they are under 0.35 eV/Å and two steps have gained under 0.03 eV.", "check_against_measurements": {"summary": "This method failed its comparison with measurements on such contacts. Against published electron barriers of 13 contacts on GaN and AlN, it was 1.16 eV off (root mean square), though studies of n-type and p-type layers differ by more than that among themselves. Within one study, the difference between two contacts was 1.00 eV off, which is worse than the 0.42 eV of predicting none. AlGaN₂, BN, most compounds and interface energies are unchecked. That comparison came before the search was made to favour stoichiometric faces, and a rerun of most of its cases was still worse than predicting none. The calculated gaps of GaN and AlN are 3.15 and 5.61 eV, against a measured 3.43 (Liu et al., MRS Proceedings) and 6.02 (Physical Review B 82, 075208, 2010). So these values are this method's, and aren't known to be a real contact's.", "properties": {}}, "notes": ["every interface is clean and at 0 K; the search lets the outer 3 to 4 Å of each crystal mix, which for a reactive metal can take up most or all of the contact, as that may be only 11 Å thick", "the search is short and can miss the lowest arrangement, and the barriers have no image lowering or band bending", "the k-mesh is shifted to leave out the zone's centre, so states at a band's very edge aren't sampled; a negative barrier means that the Fermi level lies in the band, and its size is rough", "VASP supplied the band edges' small steps from the k-mesh to the true extrema, and the spin–orbit shift", "in choosing the cells, any more or less N than a stoichiometric face has was priced at whichever end of the semiconductor's range of chemical potentials favours it least"], "electron_barrier_eV": 2.63, "hole_barrier_eV": 3.16, "hse06_band_gap_eV": 5.78, "interface_energy_J_per_m2": 2.52, "interface_energy_with_no_reservoir_J_per_m2": 3.11, "values_are": "means over the cells", "cells_without_a_result": 0, "barrier_standard_error_eV": 0.19, "barrier_standard_error_is": "from the 0.27 eV by which such a contact's cells usually scatter", "chemical_potentials_against_the_elements_eV": {"B": -1.32, "N": -1.32, "Y": -0.94, "Au": -0.94}, "cells": [{"contact_face": "(110)", "contact_strains_percent": [0.8, 0.8], "area_angstrom2": 36.9, "formula": "Au12B64N64Y12", "electron_barrier_eV": 2.62, "hole_barrier_eV": 3.16, "interface_energy_J_per_m2": 2.95, "k_mesh": [4, 4, 1], "largest_force_eV_per_angstrom": 0.211, "relaxation_settled": true, "thickest_mixed_layer_angstrom": 0.0, "contact_atoms": 24, "contact_atoms_over_3.6_angstrom_from_the_semiconductors": 16, "structure_from_the_learned_potential": {"lattice_angstrom": [[5.11, 3.613, 0.0], [-5.11, 3.613, 0.0], [1.258, -1.793, 36.482]], "species": ["Y", "Y", "Au", "Au", "Au", "Au", "Y", "Y", "N", "N", "N", "N", "B", "B", "B", "B", "N", "N", "B", "B", "B", "B", "N", "N", "N", "N", "N", "N", "B", "B", "B", "B", "N", "N", "B", "B", "B", "N", "B", "N", "N", "N", "B", "B", "N", "B", "B", "N", "N", "N", "N", "N", "B", "B", "B", "B", "N", "N", "N", "N", "B", "B", "B", "B", "N", "N", "N", "N", "B", "B", "B", "B", "N", "N", "N", "N", "B", "B", "B", "B", "N", "N", "N", "N", "B", "B", "B", "B", "N", "N", "N", "N", "B", "B", "B", "B", "B", "B", "N", "B", "N", "B", "N", "N", "N", "N", "B", "B", "B", "B", "N", "N", "B", "B", "B", "B", "N", "N", "N", "N", "N", "B", "N", "B", "B", "B", "N", "N", "B", "B", "B", "B", "N", "N", "N", "N", "Y", "Y", "Au", "Au", "Au", "Au", "Y", "Y", "Y", "Y", "Au", "Au", "Y", "Y", "Au", "Au"], "cartesian_positions_angstrom": [[-3.822, 3.117, -14.5], [1.288, 3.117, -14.5], [-1.273, 4.969, -14.299], [-1.273, 1.355, -14.299], [1.285, 4.902, -12.262], [1.285, 1.288, -12.262], [3.839, 3.139, -11.633], [-1.271, 3.138, -11.632], [-0.015, 6.253, -9.58], [2.572, 2.646, -9.58], [-0.008, 2.64, -9.579], [-2.544, 2.636, -9.581], [-1.279, 5.461, -9.406], [-1.275, 1.852, -9.41], [1.275, 5.567, -9.409], [1.284, 1.96, -9.412], [1.269, 4.475, -8.349], [1.274, 0.87, -8.351], [5.104, 3.585, -8.299], [-0.01, 3.586, -8.299], [-2.554, 3.584, -8.299], [2.556, 3.594, -8.302], [-1.282, 4.45, -8.294], [3.832, 4.455, -8.299], [0.002, 2.687, -7.027], [-2.558, 2.688, -7.021], [0.003, 6.305, -7.021], [2.558, 2.691, -7.034], [1.276, 5.409, -6.998], [-1.278, 1.788, -6.992], [-1.273, 5.402, -6.993], [1.281, 1.8, -6.995], [1.275, 4.507, -5.746], [1.274, 0.894, -5.75], [-2.556, 3.607, -5.735], [2.554, 3.604, -5.743], [-0.0, 3.603, -5.739], [-1.278, 0.892, -5.741], [0.0, -0.007, -5.735], [-1.278, 4.504, -5.746], [-2.558, 2.706, -4.472], [2.557, 2.708, -4.475], [1.281, 1.807, -4.463], [-1.278, 5.415, -4.464], [0.002, 2.704, -4.473], [-1.278, 1.807, -4.461], [1.275, 5.422, -4.459], [-0.005, 6.319, -4.473], [1.278, 4.517, -3.194], [-1.278, 4.517, -3.194], [-1.278, 0.903, -3.194], [1.278, 0.903, -3.194], [-2.555, 3.613, -3.194], [0.0, 0.0, -3.194], [0.0, 3.613, -3.194], [2.555, 3.613, -3.194], [-2.555, 2.71, -1.916], [0.0, 6.323, -1.916], [0.0, 2.71, -1.916], [2.555, 2.71, -1.916], [-1.278, 5.42, -1.916], [1.278, 1.807, -1.916], [1.278, 5.42, -1.916], [-1.278, 1.807, -1.916], [-1.278, 4.517, -0.639], [1.278, 0.903, -0.639], [1.278, 4.517, -0.639], [-1.278, 0.903, -0.639], [-5.11, 3.613, -0.639], [2.555, 3.613, -0.639], [-2.555, 3.613, -0.639], [0.0, 3.613, -0.639], [0.0, 6.323, 0.639], [2.555, 2.71, 0.639], [-2.555, 2.71, 0.639], [0.0, 2.71, 0.639], [1.278, 1.807, 0.639], [-1.278, 1.807, 0.639], [-1.278, 5.42, 0.639], [1.278, 5.42, 0.639], [1.278, 0.903, 1.916], [-1.278, 0.903, 1.916], [-1.278, 4.517, 1.916], [1.278, 4.517, 1.916], [2.555, 3.613, 1.916], [0.0, 3.613, 1.916], [-5.11, 3.613, 1.916], [-2.555, 3.613, 1.916], [2.555, 2.71, 3.194], [0.0, 2.71, 3.194], [0.0, 6.323, 3.194], [-2.555, 2.71, 3.194], [-1.278, 1.807, 3.194], [1.278, 5.42, 3.194], [1.278, 1.807, 3.194], [-1.278, 5.42, 3.194], [-2.555, 3.609, 4.462], [2.553, 3.608, 4.46], [-1.28, 4.513, 4.474], [-0.004, 0.0, 4.46], [1.275, 0.893, 4.468], [-0.003, 3.611, 4.465], [-1.284, 0.897, 4.473], [1.276, 4.508, 4.47], [2.555, 2.702, 5.742], [-2.557, 2.7, 5.744], [-1.273, 1.806, 5.732], [1.283, 1.796, 5.732], [-1.275, 5.418, 5.738], [1.277, 5.412, 5.733], [0.003, 6.317, 5.748], [0.008, 2.701, 5.754], [2.561, 3.604, 6.989], [-2.553, 3.605, 6.992], [0.006, 3.611, 6.998], [0.003, -0.001, 6.992], [1.276, 0.893, 7.026], [-1.27, 4.503, 7.024], [-1.272, 0.896, 7.021], [1.28, 4.506, 7.027], [2.559, 2.663, 8.295], [-1.282, 1.792, 8.3], [-2.557, 2.655, 8.295], [1.286, 1.797, 8.299], [-1.283, 5.41, 8.293], [1.278, 5.41, 8.298], [0.0, 2.689, 8.357], [-0.003, 6.3, 8.347], [-0.001, 3.79, 9.411], [-0.006, 0.163, 9.41], [2.55, 3.664, 9.418], [-2.558, 3.663, 9.417], [3.814, 4.464, 9.58], [-3.826, 4.462, 9.577], [-1.295, 4.47, 9.573], [1.291, 4.472, 9.579], [-2.559, 4.97, 11.629], [2.552, 4.974, 11.632], [-0.004, 3.12, 12.269], [-0.005, 6.733, 12.269], [2.547, 3.201, 14.306], [-2.563, 3.16, 14.31], [0.002, 1.334, 14.504], [-0.015, 4.948, 14.504], [-2.562, 4.954, 16.925], [2.548, 4.954, 16.924], [-0.008, 3.144, 17.11], [-0.01, 6.757, 17.11], [-0.007, 1.34, 19.562], [-0.003, 4.954, 19.562], [-2.558, 3.143, 19.377], [2.552, 3.134, 19.378]]}, "structure_relaxed_in_r2scan": {"lattice_angstrom": [[5.11, 3.613, 0.0], [-5.11, 3.613, 0.0], [1.272, -1.831, 36.536]], "species": ["Y", "Y", "Au", "Au", "Au", "Au", "Y", "Y", "N", "N", "N", "N", "B", "B", "B", "B", "N", "N", "B", "B", "B", "B", "N", "N", "N", "N", "N", "N", "B", "B", "B", "B", "N", "N", "B", "B", "B", "N", "B", "N", "N", "N", "B", "B", "N", "B", "B", "N", "N", "N", "N", "N", "B", "B", "B", "B", "N", "N", "N", "N", "B", "B", "B", "B", "N", "N", "N", "N", "B", "B", "B", "B", "N", "N", "N", "N", "B", "B", "B", "B", "N", "N", "N", "N", "B", "B", "B", "B", "N", "N", "N", "N", "B", "B", "B", "B", "B", "B", "N", "B", "N", "B", "N", "N", "N", "N", "B", "B", "B", "B", "N", "N", "B", "B", "B", "B", "N", "N", "N", "N", "N", "B", "N", "B", "B", "B", "N", "N", "B", "B", "B", "B", "N", "N", "N", "N", "Y", "Y", "Au", "Au", "Au", "Au", "Y", "Y", "Y", "Y", "Au", "Au", "Y", "Y", "Au", "Au"], "cartesian_positions_angstrom": [[-3.83, 3.187, -14.486], [1.28, 3.187, -14.486], [-1.274, 5.029, -14.448], [-1.275, 1.416, -14.449], [1.281, 4.961, -12.285], [1.28, 1.347, -12.284], [3.834, 3.23, -11.625], [-1.276, 3.232, -11.626], [-0.011, 6.289, -9.564], [2.565, 2.677, -9.564], [-0.011, 2.678, -9.565], [-2.543, 2.678, -9.564], [-1.278, 5.471, -9.466], [-1.277, 1.859, -9.465], [1.278, 5.617, -9.394], [1.277, 2.003, -9.394], [1.275, 4.522, -8.333], [1.276, 0.908, -8.332], [5.103, 3.624, -8.329], [-0.007, 3.623, -8.328], [-2.55, 3.625, -8.329], [2.559, 3.624, -8.329], [-1.278, 4.494, -8.298], [3.83, 4.494, -8.299], [-0.0, 2.719, -7.016], [-2.552, 2.719, -7.018], [0.006, 6.328, -7.022], [2.549, 2.716, -7.02], [1.283, 5.436, -7.013], [-1.276, 1.811, -7.016], [-1.278, 5.429, -7.019], [1.274, 1.822, -7.013], [1.28, 4.521, -5.752], [1.276, 0.907, -5.75], [-2.555, 3.618, -5.744], [2.557, 3.616, -5.748], [-0.0, 3.62, -5.743], [-1.276, 0.907, -5.743], [-0.0, 0.002, -5.748], [-1.278, 4.522, -5.748], [-2.556, 2.71, -4.469], [2.556, 2.712, -4.471], [1.28, 1.809, -4.468], [-1.277, 5.421, -4.468], [0.002, 2.711, -4.469], [-1.277, 1.809, -4.467], [1.276, 5.422, -4.468], [-0.0, 6.325, -4.47], [1.278, 4.517, -3.194], [-1.278, 4.517, -3.194], [-1.278, 0.903, -3.194], [1.278, 0.903, -3.194], [-2.555, 3.613, -3.194], [0.0, 0.0, -3.194], [0.0, 3.613, -3.194], [2.555, 3.613, -3.194], [-2.555, 2.71, -1.916], [0.0, 6.323, -1.916], [0.0, 2.71, -1.916], [2.555, 2.71, -1.916], [-1.278, 5.42, -1.916], [1.278, 1.807, -1.916], [1.278, 5.42, -1.916], [-1.278, 1.807, -1.916], [-1.278, 4.517, -0.639], [1.278, 0.903, -0.639], [1.278, 4.517, -0.639], [-1.278, 0.903, -0.639], [-5.11, 3.613, -0.639], [2.555, 3.613, -0.639], [-2.555, 3.613, -0.639], [0.0, 3.613, -0.639], [0.0, 6.323, 0.639], [2.555, 2.71, 0.639], [-2.555, 2.71, 0.639], [0.0, 2.71, 0.639], [1.278, 1.807, 0.639], [-1.278, 1.807, 0.639], [-1.278, 5.42, 0.639], [1.278, 5.42, 0.639], [1.278, 0.903, 1.916], [-1.278, 0.903, 1.916], [-1.278, 4.517, 1.916], [1.278, 4.517, 1.916], [2.555, 3.613, 1.916], [0.0, 3.613, 1.916], [-5.11, 3.613, 1.916], [-2.555, 3.613, 1.916], [2.555, 2.71, 3.194], [0.0, 2.71, 3.194], [0.0, 6.323, 3.194], [-2.555, 2.71, 3.194], [-1.278, 1.807, 3.194], [1.278, 5.42, 3.194], [1.278, 1.807, 3.194], [-1.278, 5.42, 3.194], [-2.554, 3.61, 4.472], [2.557, 3.615, 4.467], [-1.28, 4.518, 4.469], [0.005, -0.001, 4.47], [1.282, 0.904, 4.469], [-0.004, 3.612, 4.471], [-1.273, 0.901, 4.466], [1.275, 4.512, 4.465], [2.56, 2.708, 5.74], [-2.556, 2.704, 5.746], [-1.277, 1.805, 5.744], [1.282, 1.804, 5.749], [-1.274, 5.417, 5.75], [1.277, 5.414, 5.745], [0.003, 6.323, 5.751], [0.003, 2.705, 5.75], [2.556, 3.609, 7.014], [-2.556, 3.613, 7.018], [0.004, 3.619, 7.013], [-0.004, 0.008, 7.015], [1.272, 0.901, 7.02], [-1.273, 4.512, 7.018], [-1.278, 0.905, 7.018], [1.279, 4.516, 7.019], [2.556, 2.679, 8.301], [-1.288, 1.812, 8.328], [-2.556, 2.684, 8.3], [1.282, 1.81, 8.328], [-1.281, 5.421, 8.326], [1.285, 5.425, 8.327], [-0.004, 2.707, 8.334], [0.002, 6.32, 8.335], [-0.003, 3.804, 9.394], [0.002, 0.191, 9.394], [2.554, 3.672, 9.446], [-2.555, 3.65, 9.485], [3.82, 4.476, 9.566], [-3.823, 4.482, 9.563], [-1.288, 4.482, 9.563], [1.288, 4.476, 9.567], [-2.557, 5.019, 11.629], [2.553, 5.044, 11.623], [0.006, 3.145, 12.285], [-0.012, 6.759, 12.285], [2.552, 3.207, 14.453], [-2.558, 3.208, 14.455], [-0.002, 1.37, 14.487], [-0.004, 4.983, 14.486], [-2.558, 5.013, 16.95], [2.552, 5.011, 16.95], [-0.005, 3.193, 17.103], [-0.0, 6.806, 17.103], [-0.004, 1.397, 19.587], [-0.004, 5.01, 19.587], [-2.56, 3.194, 19.43], [2.551, 3.194, 19.433]]}}, {"contact_face": "(100)", "contact_strains_percent": [0.8, -5.0], "area_angstrom2": 36.9, "formula": "Au9B54N56Y12", "electron_barrier_eV": 2.64, "hole_barrier_eV": 3.15, "interface_energy_J_per_m2": 2.09, "k_mesh": [6, 4, 1], "largest_force_eV_per_angstrom": 0.249, "relaxation_settled": true, "thickest_mixed_layer_angstrom": 0.0, "contact_atoms": 21, "contact_atoms_over_3.6_angstrom_from_the_semiconductors": 15, "structure_from_the_learned_potential": {"lattice_angstrom": [[-5.11, 0.0, 0.0], [-2.555, -7.227, 0.0], [-0.743, -1.801, 31.444]], "species": ["Au", "Au", "Au", "Y", "Y", "Y", "N", "N", "N", "N", "B", "B", "B", "B", "B", "N", "N", "N", "N", "B", "B", "B", "N", "N", "N", "N", "B", "B", "B", "B", "B", "N", "N", "N", "N", "B", "B", "N", "N", "N", "N", "B", "B", "B", "B", "N", "N", "N", "N", "B", "B", "B", "B", "N", "N", "N", "N", "B", "B", "B", "B", "N", "N", "N", "N", "B", "B", "B", "B", "N", "N", "N", "N", "B", "B", "B", "B", "N", "N", "N", "N", "B", "B", "B", "B", "B", "B", "N", "N", "N", "N", "B", "B", "B", "B", "B", "N", "N", "N", "N", "B", "B", "B", "N", "N", "N", "N", "B", "B", "B", "B", "B", "N", "N", "N", "N", "Y", "Y", "Y", "Au", "Au", "Au", "Y", "Y", "Y", "Au", "Au", "Au", "Y", "Y", "Y"], "cartesian_positions_angstrom": [[-2.844, -3.974, -12.063], [-5.113, -6.568, -12.05], [-5.157, -1.648, -12.033], [-2.545, -6.336, -10.557], [-2.567, -1.781, -10.234], [-5.116, -4.144, -9.354], [-1.362, -2.665, -8.399], [-3.76, -2.668, -8.397], [-3.828, -6.419, -8.373], [-6.399, -6.414, -8.373], [-2.559, -3.4, -8.095], [-5.114, -7.085, -8.065], [-2.557, -7.095, -8.042], [-1.272, -1.846, -7.078], [-3.84, -1.848, -7.076], [-5.109, -0.947, -7.058], [-2.554, -4.526, -7.047], [-2.557, -0.914, -7.027], [-5.108, -4.607, -7.001], [-6.373, -5.386, -6.954], [-3.844, -5.387, -6.952], [-5.108, -3.636, -5.774], [-3.829, -2.727, -5.774], [-1.278, -2.726, -5.774], [-3.819, -6.344, -5.741], [-6.398, -6.34, -5.74], [-2.553, -3.601, -5.719], [-5.109, -7.228, -5.712], [-7.663, -7.242, -5.703], [-3.833, -1.823, -4.474], [-1.277, -1.821, -4.474], [-2.558, -0.917, -4.48], [-5.11, -0.923, -4.471], [-2.553, -4.513, -4.478], [-5.107, -4.519, -4.47], [-3.829, -5.417, -4.454], [-6.385, -5.415, -4.451], [-6.387, -6.323, -3.194], [-3.832, -6.323, -3.194], [-3.832, -2.71, -3.194], [-1.278, -2.71, -3.194], [-5.11, -3.613, -3.194], [-2.555, -3.613, -3.194], [-2.555, 0.0, -3.194], [0.0, 0.0, -3.194], [-5.11, -4.517, -1.916], [-2.555, -4.517, -1.916], [-2.555, -0.903, -1.916], [-5.11, -0.903, -1.916], [-3.832, -1.807, -1.916], [-1.278, -1.807, -1.916], [-3.832, -5.42, -1.916], [-6.387, -5.42, -1.916], [-3.832, -2.71, -0.639], [-1.278, -2.71, -0.639], [-3.832, -6.323, -0.639], [-6.387, -6.323, -0.639], [-2.555, 0.0, -0.639], [0.0, 0.0, -0.639], [-2.555, -3.613, -0.639], [-5.11, -3.613, -0.639], [-2.555, -0.903, 0.639], [-5.11, -0.903, 0.639], [-2.555, -4.517, 0.639], [-5.11, -4.517, 0.639], [-3.832, -5.42, 0.639], [-6.387, -5.42, 0.639], [-1.278, -1.807, 0.639], [-3.832, -1.807, 0.639], [-3.832, -6.323, 1.916], [-6.387, -6.323, 1.916], [-1.278, -2.71, 1.916], [-3.832, -2.71, 1.916], [-2.555, -3.613, 1.916], [-5.11, -3.613, 1.916], [0.0, 0.0, 1.916], [-2.555, 0.0, 1.916], [-2.555, -4.517, 3.194], [-5.11, -4.517, 3.194], [-5.11, -0.903, 3.194], [-2.555, -0.903, 3.194], [-1.278, -1.807, 3.194], [-3.832, -1.807, 3.194], [-6.387, -5.42, 3.194], [-3.832, -5.42, 3.194], [-5.11, -7.22, 4.45], [-2.551, -7.224, 4.452], [-6.388, -6.319, 4.474], [-1.279, -2.734, 4.469], [-3.833, -2.723, 4.478], [-3.829, -6.321, 4.476], [-2.556, -3.626, 4.472], [-5.109, -3.625, 4.472], [-1.276, -1.822, 5.699], [-3.835, -1.808, 5.711], [-3.83, -5.401, 5.713], [-2.544, -0.925, 5.732], [-5.123, -0.922, 5.738], [-5.108, -4.526, 5.773], [-2.552, -4.528, 5.772], [-6.383, -5.436, 5.775], [-5.121, -7.193, 6.942], [-2.541, -7.193, 6.947], [-6.386, -6.414, 6.989], [-3.831, -2.713, 7.032], [-3.829, -6.328, 7.042], [-1.276, -2.751, 7.054], [-5.113, -3.643, 7.08], [-2.546, -3.644, 7.077], [-1.274, -1.671, 8.038], [-3.829, -1.653, 8.066], [-3.833, -5.202, 8.095], [-2.54, -0.987, 8.369], [-5.119, -0.99, 8.375], [-5.028, -4.465, 8.398], [-2.633, -4.468, 8.391], [-6.39, -5.956, 9.337], [-3.815, -3.626, 10.264], [-1.289, -0.895, 10.567], [-1.173, -3.428, 12.041], [-3.807, -1.155, 12.036], [-3.262, -5.796, 12.075], [-0.951, -1.09, 14.0], [-5.924, -5.913, 13.657], [-3.512, -3.461, 13.918], [-3.498, -0.936, 15.721], [-3.394, -5.862, 15.721], [-6.056, -3.648, 15.715], [-0.915, -1.09, 17.464], [-6.072, -5.909, 17.753], [-3.468, -3.463, 17.537]]}, "structure_relaxed_in_r2scan": {"lattice_angstrom": [[-5.11, 0.0, 0.0], [-2.555, -7.227, 0.0], [-0.534, -1.826, 31.505]], "species": ["Au", "Au", "Au", "Y", "Y", "Y", "N", "N", "N", "N", "B", "B", "B", "B", "B", "N", "N", "N", "N", "B", "B", "B", "N", "N", "N", "N", "B", "B", "B", "B", "B", "N", "N", "N", "N", "B", "B", "N", "N", "N", "N", "B", "B", "B", "B", "N", "N", "N", "N", "B", "B", "B", "B", "N", "N", "N", "N", "B", "B", "B", "B", "N", "N", "N", "N", "B", "B", "B", "B", "N", "N", "N", "N", "B", "B", "B", "B", "N", "N", "N", "N", "B", "B", "B", "B", "B", "B", "N", "N", "N", "N", "B", "B", "B", "B", "B", "N", "N", "N", "N", "B", "B", "B", "N", "N", "N", "N", "B", "B", "B", "B", "B", "N", "N", "N", "N", "Y", "Y", "Y", "Au", "Au", "Au", "Y", "Y", "Y", "Au", "Au", "Au", "Y", "Y", "Y"], "cartesian_positions_angstrom": [[-3.188, -3.937, -12.102], [-5.137, -6.569, -12.029], [-5.186, -1.541, -11.961], [-2.546, -6.217, -10.543], [-2.571, -1.815, -10.272], [-5.104, -4.059, -9.325], [-1.359, -2.609, -8.378], [-3.752, -2.611, -8.367], [-3.819, -6.368, -8.355], [-6.393, -6.365, -8.355], [-2.554, -3.384, -8.143], [-5.108, -7.038, -8.077], [-2.552, -7.062, -8.041], [-1.276, -1.804, -7.102], [-3.836, -1.807, -7.096], [-5.109, -0.907, -7.042], [-2.557, -4.504, -7.042], [-2.556, -0.859, -7.018], [-5.109, -4.584, -6.985], [-6.376, -5.369, -6.978], [-3.844, -5.373, -6.974], [-5.111, -3.612, -5.791], [-3.836, -2.702, -5.767], [-1.277, -2.701, -5.773], [-3.809, -6.327, -5.724], [-6.399, -6.322, -5.73], [-2.555, -3.585, -5.742], [-5.106, -7.21, -5.714], [-7.658, -7.23, -5.711], [-3.83, -1.812, -4.48], [-1.272, -1.814, -4.482], [-2.55, -0.906, -4.47], [-5.106, -0.911, -4.468], [-2.554, -4.506, -4.472], [-5.11, -4.512, -4.469], [-3.832, -5.407, -4.458], [-6.386, -5.408, -4.459], [-6.387, -6.323, -3.194], [-3.832, -6.323, -3.194], [-3.832, -2.71, -3.194], [-1.278, -2.71, -3.194], [-5.11, -3.613, -3.194], [-2.555, -3.613, -3.194], [-2.555, 0.0, -3.194], [0.0, 0.0, -3.194], [-5.11, -4.517, -1.916], [-2.555, -4.517, -1.916], [-2.555, -0.903, -1.916], [-5.11, -0.903, -1.916], [-3.832, -1.807, -1.916], [-1.278, -1.807, -1.916], [-3.832, -5.42, -1.916], [-6.387, -5.42, -1.916], [-3.832, -2.71, -0.639], [-1.278, -2.71, -0.639], [-3.832, -6.323, -0.639], [-6.387, -6.323, -0.639], [-2.555, 0.0, -0.639], [0.0, 0.0, -0.639], [-2.555, -3.613, -0.639], [-5.11, -3.613, -0.639], [-2.555, -0.903, 0.639], [-5.11, -0.903, 0.639], [-2.555, -4.517, 0.639], [-5.11, -4.517, 0.639], [-3.832, -5.42, 0.639], [-6.387, -5.42, 0.639], [-1.278, -1.807, 0.639], [-3.832, -1.807, 0.639], [-3.832, -6.323, 1.916], [-6.387, -6.323, 1.916], [-1.278, -2.71, 1.916], [-3.832, -2.71, 1.916], [-2.555, -3.613, 1.916], [-5.11, -3.613, 1.916], [0.0, 0.0, 1.916], [-2.555, 0.0, 1.916], [-2.555, -4.517, 3.194], [-5.11, -4.517, 3.194], [-5.11, -0.903, 3.194], [-2.555, -0.903, 3.194], [-1.278, -1.807, 3.194], [-3.832, -1.807, 3.194], [-6.387, -5.42, 3.194], [-3.832, -5.42, 3.194], [-5.113, -7.219, 4.462], [-2.555, -7.214, 4.459], [-6.387, -6.319, 4.468], [-1.279, -2.722, 4.464], [-3.833, -2.713, 4.47], [-3.836, -6.318, 4.469], [-2.556, -3.622, 4.482], [-5.111, -3.621, 4.481], [-1.281, -1.813, 5.705], [-3.832, -1.793, 5.714], [-3.839, -5.396, 5.74], [-2.538, -0.906, 5.732], [-5.13, -0.911, 5.723], [-5.119, -4.514, 5.769], [-2.562, -4.51, 5.773], [-6.396, -5.423, 5.792], [-5.122, -7.177, 6.978], [-2.543, -7.184, 6.973], [-6.39, -6.394, 6.986], [-3.835, -2.676, 7.015], [-3.829, -6.314, 7.038], [-1.276, -2.719, 7.037], [-5.115, -3.623, 7.104], [-2.552, -3.618, 7.103], [-1.279, -1.646, 8.031], [-3.834, -1.63, 8.077], [-3.835, -5.2, 8.146], [-2.548, -0.951, 8.346], [-5.121, -0.953, 8.347], [-5.03, -4.426, 8.384], [-2.638, -4.426, 8.375], [-6.395, -5.883, 9.326], [-3.813, -3.649, 10.29], [-1.281, -0.812, 10.529], [-1.196, -3.36, 11.981], [-3.802, -1.095, 11.992], [-3.18, -5.791, 12.125], [-0.899, -1.069, 13.994], [-5.89, -5.841, 13.695], [-3.463, -3.375, 13.938], [-3.489, -0.873, 15.75], [-3.271, -5.83, 15.676], [-6.018, -3.598, 15.78], [-0.919, -1.045, 17.478], [-6.14, -5.859, 17.879], [-3.473, -3.412, 17.527]]}}], "notes_on_the_results": {"notes": ["the search could add or remove atoms at the chemical potentials given, as if from a reservoir, and the interface energy includes what that gained; had the two crystals been their only source, with pure elements left over, the same cells would give 3.11 J/m², or less if those elements reacted in turn"]}, "run_times": ["structure search with the learned potential PET-MAD, 3 runs (131 to 228 atoms): 685 to 1,253 s each on 16 vCPUs (AMD EPYC).", "r²SCAN relaxation in our DFT code, 2 runs (131 to 152 atoms): 198 to 295 s each on 16 vCPUs (Intel Xeon).", "r²SCAN single point in our DFT code (152 atoms): 437 s on 16 vCPUs (Intel Xeon).", "r²SCAN single point in our DFT code (131 atoms): 99 s on 16 vCPUs (Intel Xeon)."]}